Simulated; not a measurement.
{"formula": "C11H11N5O5", "space_group": "P-1", "property": "Bader charges", "method": {"name": "r²SCAN+rVV10, with Bader's analysis of the density", "program": "our DFT code", "known_error": "In our tests on over 100 crystals, our DFT code's and VASP's mean charges of an element differed by 0.01 e in the median, and by about 0.3 e at most, in perchlorates, where our DFT code's match a calculation with all the electrons."}, "notes": ["Sites are numbered by element in the order of the structure's list, and are given only where an element's atoms differ by 0.05 e or more.", "A Bader charge is not an oxidation state: in a salt it's usually smaller, and in an alloy it also counts how the atoms share the space.", "Our own script averages the atoms' charges, and gives any maximum of the density on a bond between two like atoms of a non-metal or metalloid to those atoms."], "caution": "The crystal's structure or ground state is in some doubt; see the notes after the results.", "structure": {"cell": {"a": 7.151, "b": 9.442, "c": 10.103, "alpha": 102.59, "beta": 107.26, "gamma": 109.25}, "sites": [["C", "2i", 0.004, 0.1505, 0.3131], ["C", "2i", 0.1003, 0.4252, 0.1121], ["C", "2i", 0.116, 0.1596, 0.4565], ["C", "2i", 0.1577, 0.3484, 0.0084], ["C", "2i", 0.2, 0.0399, 0.221], ["C", "2i", 0.2496, 0.5004, 0.2578], ["C", "2i", 0.2727, 0.1003, 0.4789], ["C", "2i", 0.3588, 0.343, 0.0519], ["C", "2i", 0.4209, 0.2592, 0.9409], ["C", "2i", 0.4502, 0.4961, 0.3044], ["C", "2i", 0.4968, 0.5847, 0.8], ["H", "2i", 0.0575, 0.5743, 0.9182], ["H", "2i", 0.0476, 0.2928, 0.8931], ["H", "2i", 0.0797, 0.2086, 0.5477], ["H", "2i", 0.1512, 0.9658, 0.0055], ["H", "2i", 0.1997, 0.7586, 0.6348], ["H", "2i", 0.2355, 0.806, 0.8194], ["H", "2i", 0.3394, 0.1672, 0.7268], ["H", "2i", 0.3453, 0.9248, 0.1193], ["H", "2i", 0.34, 0.5874, 0.7676], ["H", "2i", 0.4228, 0.9936, 0.3712], ["H", "2i", 0.4368, 0.4423, 0.5815], ["O", "2i", 0.0274, 0.6081, 0.3199], ["O", "2i", 0.2905, 0.2198, 0.804], ["O", "2i", 0.3133, 0.6391, 0.4971], ["O", "2i", 0.3883, 0.0987, 0.6016], ["O", "2i", 0.4182, 0.7682, 0.0219], ["N", "2i", 0.047, 0.0924, 0.1964], ["N", "2i", 0.1537, 0.7984, 0.7156], ["N", "2i", 0.1925, 0.588, 0.3652], ["N", "2i", 0.2552, 0.9888, 0.1108], ["N", "2i", 0.3067, 0.0374, 0.3559]], "relaxed_in": "r²SCAN+rVV10", "starting_structure": "a measured one from the Crystallography Open Database"}, "values": {"mean_charges_e": {"C": 0.55, "H": 0.34, "O": -0.95, "N": -0.99}, "charges_of_unlike_sites_e": {"C1": 1.08, "C2": 0.02, "C3": 0.0, "C4": 0.0, "C5": 1.74, "C6": 0.21, "C7": 1.27, "C8": -0.02, "C9": 1.7, "C10": 0.03, "C11": 0.01, "H1": 0.13, "H2": 0.11, "H3": 0.1, "H4": 0.5, "H5": 0.47, "H6": 0.47, "H7": 0.66, "H8": 0.49, "H9": 0.1, "H10": 0.52, "H11": 0.12, "O1": -0.49, "O2": -1.24, "O3": -0.51, "O4": -1.27, "O5": -1.26, "N1": -1.32, "N2": -1.31, "N3": 0.36, "N4": -1.33, "N5": -1.35}, "mean_basin_volumes_Å3": {"C": 8.5, "H": 3.8, "O": 16.4, "N": 13.8}}, "ground_state": {"method": "r²SCAN+rVV10", "program": "our DFT code", "energy_above_hull_meV_per_atom": 237, "magnetic_order": "none"}, "notes_on_the_results": {"notes": ["The remaining notes are on the crystal's structure and ground state.", "Its volume ends 8% smaller than in the measured structure from which it began. The calculation leaves out thermal and zero-point expansion.", "In our tests on crystals of molecules, so narrow a gap in r²SCAN+rVV10 was typically 25 to 40% narrower than HSE06's, which may itself be too narrow."]}, "run_times": {"this_property": ["Our DFT code, r²SCAN+rVV10 single point with Bader charges (64 atoms, 72 k-points): 33 s on 16 vCPUs (AMD EPYC)."]}}